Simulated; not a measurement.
{"material": "amorphous Zr₅₅Cu₃₀Al₁₀Ni₅", "nominal_atomic_percent": {"Al": 10.0, "Cu": 30.0, "Ni": 5.0, "Zr": 55.0}, "how_its_cells_were_made": "The learned potential PET-MAD-S 1.6 cooled 6 melts of about 100 atoms (starting temperature 2100 to 2300 K) at 23 to 26 K/ps, with its pressure corrected to DFT's, to 45% of their starting temperature, and then to 300 K in a few ps. VASP, in r²SCAN at one k-point, without spin, then relaxed each glass's atoms and volume at 0 K. So fast a quench leaves more disorder than a real glass has, and the composition may really crystallise or unmix.", "cell": "Number 2 of 6. One cell's values scatter about the glass's.", "atoms_in_the_cell": {"Al": 10, "Cu": 30, "Ni": 5, "Zr": 55}, "structure": {"method": "A learned potential's quench, relaxed in r²SCAN by VASP.", "cubic_cell_side_angstrom": 12.216, "positions_angstrom": {"Al": [[3.4, 9.41, 11.43], [9.89, 11.98, 8.52], [6.87, 11.42, 7.76], [2.64, 12.14, 3.1], [6.44, 10.01, 3.41], [4.3, 10.34, 7.32], [1.59, 5.13, 0.1], [10.23, 11.98, 11.49], [4.04, 6.9, 5.06], [9.75, 6.11, 7.99]], "Cu": [[8.57, 6.95, 5.91], [9.53, 4.12, 2.67], [11.91, 0.57, 9.64], [6.37, 9.15, 8.75], [6.77, 3.59, 1.83], [2.74, 9.37, 9.1], [10.55, 6.52, 4.18], [11.23, 7.79, 9.11], [7.65, 10.86, 5.52], [10.02, 6.74, 1.82], [10.63, 2.21, 11.02], [0.57, 1.22, 3.74], [7.28, 6.82, 8.15], [8.22, 4.05, 7.78], [4.16, 4.07, 7.66], [4.85, 2.89, 5.52], [5.0, 11.62, 2.33], [0.25, 3.03, 5.5], [2.67, 1.53, 5.08], [10.56, 9.97, 9.95], [1.33, 7.39, 8.28], [2.73, 5.88, 6.95], [5.69, 6.23, 1.54], [11.42, 2.38, 1.91], [0.32, 6.93, 1.42], [5.2, 4.85, 3.59], [2.4, 8.73, 6.56], [2.51, 11.53, 6.16], [5.58, 10.39, 0.12], [11.48, 8.58, 3.0]], "Ni": [[3.32, 6.97, 0.08], [5.86, 7.63, 3.61], [10.71, 6.74, 11.55], [6.76, 3.31, 11.51], [6.27, 2.77, 7.58]], "Zr": [[0.53, 10.52, 4.5], [1.09, 7.75, 11.03], [2.99, 6.04, 2.43], [2.25, 0.16, 9.05], [11.12, 8.04, 6.26], [4.52, 7.45, 8.09], [8.71, 7.6, 10.37], [0.88, 10.69, 10.96], [5.61, 7.51, 11.13], [9.03, 8.96, 3.9], [8.87, 2.07, 0.89], [1.11, 2.53, 11.07], [1.57, 9.57, 1.67], [2.67, 4.22, 4.84], [4.15, 2.29, 10.13], [4.68, 2.18, 2.89], [0.06, 4.73, 3.24], [4.5, 4.22, 0.22], [7.33, 3.05, 4.37], [8.31, 1.48, 6.65], [6.02, 1.1, 0.2], [7.67, 8.21, 1.22], [0.41, 0.3, 1.01], [3.58, 9.69, 4.35], [12.13, 5.17, 9.77], [7.65, 1.51, 9.76], [10.76, 9.17, 0.37], [4.53, 8.67, 1.7], [9.1, 4.36, 10.23], [0.22, 0.71, 6.73], [3.23, 0.11, 0.23], [0.29, 10.09, 7.87], [6.35, 8.58, 5.91], [10.21, 11.23, 5.65], [11.09, 4.5, 0.43], [10.43, 11.51, 2.5], [7.81, 5.98, 3.43], [8.97, 9.22, 7.65], [6.02, 4.71, 9.51], [10.28, 1.88, 4.23], [0.21, 5.4, 6.56], [7.91, 10.49, 10.45], [1.22, 7.4, 4.45], [6.18, 5.24, 6.19], [1.7, 3.09, 8.03], [2.1, 2.75, 1.88], [5.03, 11.4, 10.0], [5.39, 0.03, 5.09], [9.74, 4.44, 5.64], [2.99, 5.5, 9.83], [7.91, 11.11, 1.01], [8.02, 5.42, 0.3], [10.81, 2.78, 8.27], [7.69, 0.43, 3.33], [4.38, 1.12, 7.43]]}}, "density": {"method": "The volume that VASP's r²SCAN gave after the learned potential's quench.", "known_error": "Against 31 measured amorphous metals it was 3% high on average, and its root-mean-square error in a change was 9%.", "g_per_cm3": 6.82}, "resistivity": {"method": "Calculated by the Kubo–Greenwood formula, in r²SCAN without spin, by our plane-wave PAW DFT code, at 500 eV on a shifted 3×3×3 mesh. The formula's delta function is broadened to a half-width of 0.1 eV at 1/e of its height. The conductivity is averaged over the axes. The structure is VASP's relaxed one, with no thermal motion, so the temperature enters only by the Fermi function. Spin–orbit coupling, localisation beyond the cell, and a real sample's impurities, voids and surfaces are left out.", "known_error": "It narrowly missed our bar on 93 measured amorphous metals with under 40% of Mn, Fe and Co. It was about 10% low on average, and the root-mean-square error of the logarithm was 26% (32% among films), against 53% for one constant. By a split made afterwards, the 71 that are based on transition metals give 21% against 28%, with 83% of clearly different pairs in the right order, where our bar is 85%. All ten that measure over 300 µΩ cm came out at 0.4 to 0.7 of that. Only one of the 93 held nitrogen, and none was a boride or phosphide of an early transition metal.", "at_300_k_microohm_cm": 160.0, "at_other_broadenings_microohm_cm": {"0.05 eV": 164.0, "0.2 eV": 159.0, "0.4 eV": 156.0}, "notes_on_the_results": {"cautions": ["Among the checked alloys that were calculated at 100 to 200 µΩ cm, one constant did as well as this method (22%), so a small difference from another such alloy may not be real."]}}, "density_of_states": {"method": "Our sums over the same levels, in r²SCAN without spin, by our plane-wave PAW DFT code, each broadened by exp(−x²/s²) with s = 0.15 eV, and counting both spins.", "known_error": "It wasn't checked against measurements. A measured Sommerfeld coefficient is larger than the bare one, by the electrons' coupling to vibrations and spins.", "at_the_fermi_level_per_ev_and_atom": 0.85}, "run_times": ["r²SCAN ground state and Kubo–Greenwood sums in our DFT code (100 atoms): 330 s on 16 vCPUs (AMD EPYC)."]}